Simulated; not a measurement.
{"formula": "GdAsS", "space_group": "Pnma", "property": "altermagnetism and spin splitting", "method": {"name": "r²SCAN", "program": "dft", "known_error": "Its classing of a given order agreed with a second analysis for all 137 antiferromagnets in our tests, so it is as sure as the calculated order and structure."}, "notes": ["In the calculated order, spins are parallel out to 3.84 Å, and opposed in all of the Gd–Gd pairs at 3.89 Å and in half at 4.49 Å. The real crystal's pattern can be another.", "The remaining notes are on the crystal's structure and ground state.", "r²SCAN can choose the wrong magnetic order in a metal."], "caution": "The crystal's structure or ground state is in some doubt; see the notes after the results.", "values": {"is_altermagnet": false, "largest_spin_moment_within_a_sphere_μB": 6.99, "best_other_order_less_best_altermagnet_meV_per_magnetic_atom": -5.9}, "structure": {"cell": {"a": 17.126, "b": 3.844, "c": 3.894}, "sites": [["Gd", "4c", 0.1459, 0.25, 0.2344], ["As", "4c", 0.0018, 0.25, 0.7114], ["S", "4c", 0.3134, 0.25, 0.2371]], "relaxed_in": "r²SCAN", "starting_structure": "a calculated one from the Materials Project"}, "ground_state": {"method": "r²SCAN", "program": "dft", "energy_above_hull_meV_per_atom": 0, "magnetic_order": "antiferromagnetic"}, "notes_on_the_results": {"notes": ["It isn't an altermagnet, since a translation takes one spin's atoms to the other's, which makes the two spins' bands the same at every k-point. Of the orders that were searched, the best altermagnet lies 5.9 meV per Gd higher. That compares the best order of each sort on the structure and k-points of the search's rougher runs, and so leaves out what each gains by relaxing.", "The remaining notes are on the crystal's structure and ground state.", "In rougher runs, whose k-points may differ, another magnetic order has nearly the lowest one's energy, and a gap in r²SCAN that is about 0.6 eV wider.", "The ground state's bands, in r²SCAN, touch or overlap only slightly, and that functional can close a real gap."]}}